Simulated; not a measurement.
{"formula": "C18H30O2", "space_group": "P-1", "property": "orbital make-up of the electronic states", "method": {"name": "r²SCAN+rVV10, with Löwdin's projections of the states", "program": "our DFT code", "known_error": "In our tests on 61 crystals, our DFT code and VASP agreed within 0.05 eV on a centre and 1 point on a share nine times in ten, but another choice of orbitals often changes a share by 10 to 60% of itself, and typically moves a centre by 0.1 eV, or by 0.3 for an early metal's d and 0.7 for a metal's p."}, "notes": ["Our DFT code projects the states on free atoms' orbitals, made orthogonal by Löwdin's method, and our own script averages over energy, so counts and shares are approximate.", "A shell's centre is the mean energy of the middle 80% of its filled states, over all its element's atoms, and its marks are the means around their 10% and 90% points. Its count includes its share of the bonds, so a formally empty shell has one too.", "What a shell has below the lowest energy that is counted, as in the 2s bands of N, O and F, is left out, so its count can be short.", "Energies are from the valence-band top, and states are counted down to −12 eV. A shell may have gaps between its marks, so its centre is a mean and needn't be a level. Weight in a distant band can pull a mark far out, and the centre too.", "The shares of the highest filled and the lowest empty state are means over any states that are degenerate with them. Those within 0.3 eV can differ, since a flatter band nearby can outweigh that state.", "The rest of the states lies in shells that aren't named, such as most elements' outer s, or in no orbital, as between the atoms.", "The remaining notes are on the crystal's structure and ground state.", "In a crystal of molecules, the gap in r²SCAN+rVV10 was typically 35 to 45% narrower than by G₀W₀ in our tests."], "values": {"filled_shells": {"C 2p": {"electrons_per_atom": 2.9, "centre_eV": -5.22, "lower_mark_eV": -8.9, "upper_mark_eV": -2.4}, "H 1s": {"electrons_per_atom": 0.7, "centre_eV": -5.41, "lower_mark_eV": -9.7, "upper_mark_eV": -3.1}, "O 2p": {"electrons_per_atom": 4.2, "centre_eV": -5.04, "lower_mark_eV": -8.6, "upper_mark_eV": -1.6}}, "shares_within_0.3_eV_of_the_valence_band_top_percent": {"C 2p": 63, "O 2p": 31, "H 1s": 4, "the rest": 1}, "shares_within_0.3_eV_of_the_conduction_band_bottom_percent": {"C 2p": 87, "H 1s": 3, "the rest": 9}, "shares_of_the_highest_filled_state_percent": {"C 2p": 63, "O 2p": 31, "H 1s": 4, "the rest": 1}, "shares_of_the_lowest_empty_state_percent": {"C 2p": 84, "H 1s": 5, "the rest": 11}}, "structure": {"cell": {"a": 6.353, "b": 6.401, "c": 10.566, "alpha": 91.88, "beta": 105.73, "gamma": 108.59}, "sites": [["C", "2i", 0.0189, 0.2474, 0.3046], ["C", "2i", 0.1095, 0.3218, 0.9554], ["C", "2i", 0.2429, 0.8619, 0.7143], ["C", "2i", 0.2781, 0.0622, 0.6342], ["C", "2i", 0.3205, 0.6889, 0.6541], ["C", "2i", 0.3331, 0.0908, 0.9388], ["C", "2i", 0.375, 0.9346, 0.8616], ["C", "2i", 0.4549, 0.1515, 0.0733], ["C", "2i", 0.4732, 0.7785, 0.3333], ["H", "2i", -0.0337, 0.359, 0.8886], ["H", "2i", 0.053, 0.4005, 0.2589], ["H", "2i", 0.0507, 0.2387, 0.0346], ["H", "2i", 0.088, 0.1362, 0.262], ["H", "2i", 0.1126, 0.2909, 0.4105], ["H", "2i", 0.1669, 0.1545, 0.649], ["H", "2i", 0.2141, 0.9937, 0.5291], ["H", "2i", 0.2152, 0.637, 0.5506], ["H", "2i", 0.255, 0.4769, -0.0026], ["H", "2i", 0.2946, 0.541, 0.7051], ["H", "2i", 0.3514, 0.8636, 0.3404], ["H", "2i", 0.4147, 0.6914, 0.2326], ["H", "2i", 0.4173, 0.2719, 0.1293], ["H", "2i", 0.4601, 0.6531, 0.4011], ["H", "2i", 0.5028, 0.7536, 0.6562], ["O", "2i", 0.1699, 0.1804, 0.8762]], "relaxed_in": "r²SCAN+rVV10", "starting_structure": "a measured one from the Crystallography Open Database"}, "ground_state": {"method": "r²SCAN+rVV10", "program": "our DFT code", "energy_above_hull_meV_per_atom": 109, "magnetic_order": "none"}, "notes_on_the_results": {"notes": ["The remaining notes are on the crystal's structure and ground state.", "Its volume ends 6% smaller than in the measured structure from which it began. The calculation leaves out thermal and zero-point expansion."]}, "run_times": {"this_property": ["Our DFT code, r²SCAN+rVV10 single point with density of states (50 atoms, 60 k-points, 540-point k-mesh for the density of states): 89 s on 16 vCPUs (AMD EPYC)."]}}